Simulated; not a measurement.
{"material": "Ta₅Sb₄ on AlGaAs₂(110)", "family": "metallic compounds on III–V and II–VI semiconductors", "design": {"semiconductor": "AlGaAs2", "face": "(110)", "contact": "Ta5Sb4"}, "name": "Ta₅Sb₄ on AlGaAs₂(110)", "semiconductor": "AlGaAs2", "semiconductor_face": "(110)", "contact": "Ta5Sb4", "contact_structure": "relaxed from COD 2008329", "contact_space_group": "I4/m", "spin": "none, so any magnetic order is left out", "terminating_element": null, "segregated_element": null, "method": "Periodic cells of alternating semiconductor and contact, each with two interfaces and its own orientation of the contact, which takes the strain. The learned potential PET-MAD chose each cell's endings and arrangement. Our DFT code then relaxed all but the semiconductor's middle in r²SCAN (PAW, 480 eV). A barrier joins r²SCAN's Fermi level to the bulk's HSE06 band edges through the electrostatic potential in that middle, with spin–orbit coupling in the valence edge. It and the interface energy are means of the cell's two interfaces. The interface energy is against the bulk semiconductor and the strained contact, whose strain energy is the learned potential's, at the chemical potentials given, which are in the middle of any range that is left free, and against the pure element for any added atoms. That with no reservoir has each cell at the potentials that favour it least, of those that the two crystals allow with the difference between the two mixed elements held as given. A relaxation has settled once its forces are under 0.12 eV/Å and the next step promises under 0.03 eV, or once they are under 0.35 eV/Å and two steps have gained under 0.03 eV.", "check_against_measurements": {"summary": "This method failed its comparison with measurements on such contacts. Against 47 published barriers of cleanly laid contacts on III–V crystals, nearly all pure metals and two on an antimony-covered face, it was 0.30 eV off (root mean square), and 0.19 eV too low on average. The difference between two contacts on one crystal was 0.22 eV off, which is worse than the 0.17 eV of predicting none, though the difference between two semiconductors under one metal did beat that. These compounds, the ordered alloys and interface energies are unchecked. So these values are this method's, and aren't known to be a real contact's.", "properties": {}}, "notes": ["with one cell, the barrier is that of the arrangement found, and another search could give a different one", "arsenic's chemical potential is against its layers as r²SCAN relaxed them, which lie much further apart than in grey arsenic", "every interface is clean and at 0 K; the search lets the outer 3 to 4 Å of each crystal mix, which for a reactive metal can take up most or all of the contact, as that may be only 11 Å thick", "the search is short and can miss the lowest arrangement, and the barriers have no image lowering or band bending", "the k-mesh is shifted to leave out the zone's centre, so states at a band's very edge aren't sampled; a negative barrier means that the Fermi level lies in the band, and its size is rough", "VASP supplied the band edges' small steps from the k-mesh to the true extrema, and the spin–orbit shift", "the two mixed elements' chemical potentials differ as the energies of formation of AlAs and GaAs do, or as nearly as the contact allows", "AlGaAs₂ is an ordered crystal, which stands for the alloy with equal parts", "a parent compound's calculated gap is 0.2 to 0.4 eV too narrow, so this crystal's is probably narrower than the real alloy's"], "electron_barrier_eV": 1.13, "hole_barrier_eV": 0.61, "hse06_band_gap_eV": 1.74, "interface_energy_J_per_m2": 1.21, "interface_energy_with_no_reservoir_J_per_m2": 1.3, "values_are": "means over the cells", "cells_without_a_result": 0, "barrier_standard_error_eV": 0.14, "barrier_standard_error_is": "from the 0.14 eV by which such a contact's cells usually scatter", "chemical_potentials_against_the_elements_eV": {"Al": -0.79, "Ga": -0.45, "As": -0.45, "Ta": -0.19, "Sb": -0.23}, "cells": [{"contact_face": "(100)", "contact_strains_percent": [-2.7, -4.7], "area_angstrom2": 68.3, "formula": "Al21As44Ga24Sb18Ta24", "electron_barrier_eV": 1.13, "hole_barrier_eV": 0.61, "interface_energy_J_per_m2": 1.21, "rough_electron_barriers_at_the_semiconductors_upper_and_lower_faces_from_the_field_in_its_middle_eV": [1.03, 1.22], "k_mesh": [4, 4, 1], "largest_force_eV_per_angstrom": 0.08, "relaxation_settled": true, "thickest_mixed_layer_angstrom": 0.0, "contact_atoms": 42, "contact_atoms_over_3.6_angstrom_from_the_semiconductors": 28, "structure_from_the_learned_potential": {"lattice_angstrom": [[4.015, 5.667, 0.0], [-8.029, 5.667, 0.0], [-0.096, -3.269, 42.862]], "species": ["Ta", "Ta", "Sb", "Sb", "Sb", "Sb", "Ta", "Ta", "Ta", "Ta", "Sb", "Sb", "Ga", "As", "As", "Ga", "Ga", "Al", "Al", "As", "As", "Al", "As", "As", "As", "As", "Ga", "Ga", "Ga", "Al", "Al", "Al", "As", "As", "As", "Ga", "As", "Ga", "As", "Ga", "As", "Al", "Al", "Al", "As", "As", "As", "Ga", "As", "Ga", "As", "Ga", "As", "Al", "Al", "Al", "As", "As", "As", "Ga", "As", "Ga", "As", "Ga", "As", "Al", "Al", "Al", "As", "As", "As", "Ga", "As", "Ga", "As", "Ga", "As", "As", "As", "As", "Al", "Al", "Al", "Ga", "Ga", "As", "Ga", "As", "As", "As", "Al", "As", "As", "Al", "Al", "As", "Ga", "Ga", "Ga", "As", "As", "Ta", "Ta", "Ta", "Ta", "Sb", "Sb", "Ta", "Ta", "Sb", "Sb", "Ta", "Ta", "Ta", "Ta", "Sb", "Sb", "Sb", "Sb", "Ta", "Ta", "Ta", "Ta", "Sb", "Sb", "Ta", "Ta", "Sb", "Sb", "Ta", "Ta"], "cartesian_positions_angstrom": [[-3.191, 11.054, -18.129], [-5.164, 8.196, -18.079], [0.178, 8.67, -17.778], [-1.77, 5.821, -17.695], [0.374, 2.203, -16.921], [2.335, 5.001, -16.894], [-4.371, 5.532, -16.84], [-2.356, 8.308, -16.713], [-1.771, 3.581, -16.056], [0.32, 6.62, -15.955], [-6.582, 4.973, -15.339], [-4.609, 7.731, -15.149], [-3.171, 5.279, -14.336], [-1.898, 1.736, -14.198], [-1.567, 7.347, -14.225], [-0.419, 4.882, -14.13], [0.324, 0.714, -13.359], [-6.162, 8.283, -12.192], [-1.942, 8.646, -12.13], [-3.972, 4.409, -12.112], [-4.108, 9.877, -12.075], [-2.098, 2.83, -11.979], [-0.035, 4.157, -11.888], [-1.978, 7.175, -10.111], [-6.042, 7.057, -10.045], [2.019, 7.045, -10.017], [-3.981, 5.74, -10.059], [-4.019, 11.227, -10.016], [-0.012, 5.707, -9.993], [-6.035, 8.481, -8.042], [-2.012, 2.827, -8.033], [-1.984, 8.511, -8.04], [-3.996, 4.272, -8.057], [-0.01, 4.239, -8.02], [-4.019, 9.871, -7.988], [-4.015, 5.667, -6.022], [-2.007, 7.089, -6.022], [4.015, 5.667, -6.022], [-6.022, 7.089, -6.022], [0.0, 5.667, -6.022], [-2.007, 1.422, -6.022], [-2.007, 8.5, -4.015], [2.007, 2.833, -4.015], [-2.007, 2.833, -4.015], [-4.015, 4.245, -4.015], [-4.015, 9.911, -4.015], [0.0, 4.245, -4.015], [-4.015, 5.667, -2.007], [-2.007, 7.089, -2.007], [4.015, 5.667, -2.007], [-6.022, 7.089, -2.007], [0.0, 5.667, -2.007], [-2.007, 1.422, -2.007], [-2.007, 8.5, 0.0], [-6.022, 8.5, 0.0], [-2.007, 2.833, 0.0], [-4.015, 4.245, 0.0], [-4.015, 9.911, 0.0], [0.0, 4.245, 0.0], [-4.015, 5.667, 2.007], [-2.007, 7.089, 2.007], [4.015, 5.667, 2.007], [-6.022, 7.089, 2.007], [0.0, 5.667, 2.007], [-2.007, 1.422, 2.007], [-2.007, 8.5, 4.015], [-6.022, 8.5, 4.015], [-2.007, 2.833, 4.015], [-4.015, 4.245, 4.015], [-4.015, 9.911, 4.015], [0.0, 4.245, 4.015], [-4.015, 5.667, 6.022], [-2.007, 7.089, 6.022], [4.015, 5.667, 6.022], [-6.022, 7.089, 6.022], [0.0, 5.667, 6.022], [-2.007, 1.422, 6.022], [-4.011, 4.213, 8.015], [0.011, 4.252, 8.021], [-4.04, 9.918, 8.048], [-2.029, 8.514, 8.001], [-6.032, 8.488, 8.034], [-1.987, 2.821, 8.062], [0.032, 5.719, 9.996], [-4.05, 5.639, 10.005], [-2.027, 7.056, 9.958], [-4.026, 11.292, 10.108], [-6.039, 7.046, 10.028], [2.028, 7.141, 10.158], [0.115, 4.268, 11.934], [-1.979, 8.462, 11.933], [-4.12, 4.353, 12.094], [-4.021, 9.816, 12.115], [-6.038, 8.399, 12.06], [-2.009, 3.068, 12.088], [-1.635, 6.755, 13.718], [-4.212, 11.246, 14.16], [-4.378, 5.816, 14.186], [0.455, 5.207, 14.206], [-6.377, 7.297, 14.24], [-1.852, 2.587, 14.619], [-2.216, 5.068, 15.599], [-0.248, 7.712, 15.63], [0.214, 3.243, 16.122], [2.067, 6.059, 16.138], [-4.785, 4.57, 16.856], [-2.814, 7.475, 16.977], [-2.279, 2.862, 17.516], [-0.32, 5.681, 17.537], [0.182, 1.061, 17.897], [2.205, 3.908, 17.954], [-2.849, 5.334, 18.781], [-0.809, 8.177, 18.801], [1.842, 6.306, 19.469], [-0.178, 3.442, 19.454], [-2.888, 9.634, 19.767], [-4.914, 6.801, 19.755], [-0.72, 5.966, 20.523], [-2.714, 3.141, 20.53], [-5.418, 9.295, 20.804], [-7.437, 6.463, 20.796], [-2.809, 7.432, 21.532], [-4.795, 4.613, 21.525], [2.235, 6.012, 22.275], [0.24, 3.181, 22.271], [-5.347, 7.107, 22.813], [-3.327, 9.956, 22.813], [-2.865, 5.352, 23.375], [-0.852, 8.19, 23.326], [2.19, 3.923, 24.136], [0.161, 1.105, 24.11]]}, "structure_relaxed_in_r2scan": {"lattice_angstrom": [[4.015, 5.667, 0.0], [-8.029, 5.667, 0.0], [-0.169, -3.235, 42.881]], "species": ["Ta", "Ta", "Sb", "Sb", "Sb", "Sb", "Ta", "Ta", "Ta", "Ta", "Sb", "Sb", "Ga", "As", "As", "Ga", "Ga", "Al", "Al", "As", "As", "Al", "As", "As", "As", "As", "Ga", "Ga", "Ga", "Al", "Al", "Al", "As", "As", "As", "Ga", "As", "Ga", "As", "Ga", "As", "Al", "Al", "Al", "As", "As", "As", "Ga", "As", "Ga", "As", "Ga", "As", "Al", "Al", "Al", "As", "As", "As", "Ga", "As", "Ga", "As", "Ga", "As", "Al", "Al", "Al", "As", "As", "As", "Ga", "As", "Ga", "As", "Ga", "As", "As", "As", "As", "Al", "Al", "Al", "Ga", "Ga", "As", "Ga", "As", "As", "As", "Al", "As", "As", "Al", "Al", "As", "Ga", "Ga", "Ga", "As", "As", "Ta", "Ta", "Ta", "Ta", "Sb", "Sb", "Ta", "Ta", "Sb", "Sb", "Ta", "Ta", "Ta", "Ta", "Sb", "Sb", "Sb", "Sb", "Ta", "Ta", "Ta", "Ta", "Sb", "Sb", "Ta", "Ta", "Sb", "Sb", "Ta", "Ta"], "cartesian_positions_angstrom": [[-3.137, 11.0, -18.166], [-5.05, 8.128, -18.07], [0.232, 8.634, -17.885], [-1.733, 5.788, -17.716], [0.44, 2.191, -16.983], [2.357, 4.95, -16.952], [-4.355, 5.443, -16.845], [-2.241, 8.316, -16.727], [-1.756, 3.532, -16.087], [0.382, 6.626, -15.982], [-6.643, 5.006, -15.375], [-4.575, 7.662, -15.132], [-3.17, 5.253, -14.34], [-1.934, 1.786, -14.197], [-1.574, 7.317, -14.235], [-0.432, 4.897, -14.149], [0.351, 0.737, -13.344], [-6.205, 8.314, -12.136], [-1.971, 8.648, -12.137], [-3.999, 4.419, -12.104], [-4.146, 9.878, -12.088], [-2.118, 2.845, -11.954], [-0.069, 4.192, -11.891], [-1.995, 7.189, -10.107], [-6.062, 7.047, -10.018], [2.005, 7.039, -10.008], [-3.99, 5.748, -10.048], [-4.034, 11.218, -10.015], [-0.036, 5.72, -9.986], [-6.048, 8.493, -8.034], [-2.019, 2.829, -8.032], [-1.991, 8.518, -8.037], [-4.0, 4.279, -8.056], [-0.021, 4.252, -8.022], [-4.027, 9.88, -7.984], [-4.015, 5.667, -6.022], [-2.007, 7.089, -6.022], [4.015, 5.667, -6.022], [-6.022, 7.089, -6.022], [0.0, 5.667, -6.022], [-2.007, 1.422, -6.022], [-2.007, 8.5, -4.015], [2.007, 2.833, -4.015], [-2.007, 2.833, -4.015], [-4.015, 4.245, -4.015], [-4.015, 9.911, -4.015], [0.0, 4.245, -4.015], [-4.015, 5.667, -2.007], [-2.007, 7.089, -2.007], [4.015, 5.667, -2.007], [-6.022, 7.089, -2.007], [0.0, 5.667, -2.007], [-2.007, 1.422, -2.007], [-2.007, 8.5, 0.0], [-6.022, 8.5, 0.0], [-2.007, 2.833, 0.0], [-4.015, 4.245, 0.0], [-4.015, 9.911, 0.0], [0.0, 4.245, 0.0], [-4.015, 5.667, 2.007], [-2.007, 7.089, 2.007], [4.015, 5.667, 2.007], [-6.022, 7.089, 2.007], [0.0, 5.667, 2.007], [-2.007, 1.422, 2.007], [-2.007, 8.5, 4.015], [-6.022, 8.5, 4.015], [-2.007, 2.833, 4.015], [-4.015, 4.245, 4.015], [-4.015, 9.911, 4.015], [0.0, 4.245, 4.015], [-4.015, 5.667, 6.022], [-2.007, 7.089, 6.022], [4.015, 5.667, 6.022], [-6.022, 7.089, 6.022], [0.0, 5.667, 6.022], [-2.007, 1.422, 6.022], [-4.009, 4.222, 8.009], [0.014, 4.271, 8.034], [-4.036, 9.929, 8.048], [-2.027, 8.515, 8.006], [-6.031, 8.497, 8.033], [-1.982, 2.831, 8.057], [0.039, 5.733, 10.009], [-4.052, 5.652, 9.988], [-2.025, 7.06, 9.97], [-4.014, 11.302, 10.099], [-6.035, 7.064, 10.028], [2.04, 7.149, 10.143], [0.117, 4.306, 11.971], [-2.006, 8.48, 11.938], [-4.118, 4.343, 12.063], [-4.026, 9.851, 12.112], [-6.035, 8.419, 12.062], [-1.997, 3.083, 12.06], [-1.669, 6.76, 13.738], [-4.106, 11.223, 14.216], [-4.353, 5.828, 14.14], [0.38, 5.216, 14.278], [-6.309, 7.31, 14.238], [-1.803, 2.559, 14.566], [-2.259, 4.987, 15.572], [-0.177, 7.742, 15.548], [0.202, 3.186, 16.136], [2.102, 6.064, 16.125], [-4.83, 4.555, 16.811], [-2.779, 7.463, 16.917], [-2.269, 2.822, 17.495], [-0.302, 5.642, 17.477], [0.224, 1.001, 17.914], [2.226, 3.893, 17.928], [-2.842, 5.292, 18.696], [-0.788, 8.151, 18.754], [1.822, 6.287, 19.436], [-0.174, 3.428, 19.398], [-2.86, 9.591, 19.772], [-4.875, 6.769, 19.762], [-0.753, 5.953, 20.474], [-2.727, 3.142, 20.507], [-5.42, 9.281, 20.76], [-7.435, 6.449, 20.765], [-2.81, 7.416, 21.577], [-4.8, 4.599, 21.567], [2.21, 6.01, 22.216], [0.226, 3.182, 22.21], [-5.359, 7.09, 22.812], [-3.336, 9.943, 22.807], [-2.831, 5.318, 23.382], [-0.828, 8.16, 23.34], [2.167, 3.929, 24.119], [0.109, 1.125, 24.025]]}}], "notes_on_the_results": {"notes": ["the search could add or remove atoms at the chemical potentials given, as if from a reservoir, and the interface energy includes what that gained; had the two crystals been their only source, with pure elements left over or the alloy's proportions shifted, the same cells would give 1.30 J/m², or less if those elements reacted in turn"]}, "run_times": ["structure search with the learned potential PET-MAD (131 atoms): 798 s on 16 vCPUs (AMD EPYC).", "r²SCAN relaxation in our DFT code (131 atoms): 282 s on 16 vCPUs (Intel Xeon).", "r²SCAN single point in our DFT code (131 atoms): 1,644 s on 16 vCPUs (Intel Xeon)."]}